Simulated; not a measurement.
{"formula": "Rb4Ce3ScTe8", "space_group": "R-3m", "property": "relaxed structure and formation energy", "method": {"name": "r²SCAN+rVV10", "program": "dft"}, "notes": ["A learned potential took the relaxation's first steps, and DFT finished it. No distortion of lower symmetry was looked for, except any that an order of spins or orbitals brings, so the crystal may be unstable against one.", "The values with spin–orbit coupling rest on a further run, with no atom moved and the spins started along c. All the others leave it out.", "The hull is built from a list of measured and predicted phases of these elements, in the same method. Most of those were relaxed by a learned potential and then loosely by DFT, which in a few left the potential's cell as it was.", "In our tests the cohesive energies of 22 transition metals missed by 0.4 eV per atom on average, and a compound carries its elements' errors in proportion.", "A label such as Rb1 counts that element's sites, in the structure's order.", "The formation energy is relative to bcc Rb, fcc Ce, hcp Sc (ferromagnetic in r²SCAN+rVV10, unlike the real metal; the moments lower that metal by about 40 meV per Sc atom) and trigonal Te.", "Our list of phases has no other structure of this formula, so none was compared.", "r²SCAN leaves the 4f electron of trivalent Ce at the Fermi level, which can make an insulator a metal. A partly filled 4f shell has several states in r²SCAN, and a calculation can end in one that is up to 0.1 eV per atom above the lowest.", "r²SCAN+rVV10 can choose the wrong magnetic order, or give one to a crystal that really has none.", "The moment on Ce is the spin alone, without the orbital moment, which opposes the spin and is usually larger."], "caution": "Some of these results are doubtful; see the notes after them.", "values": {"formation_energy_eV_per_atom": -1.601, "energy_above_hull_meV_per_atom": 16, "cohesive_energy_eV_per_atom": 4.14, "band_gap_eV": 0.91, "density_g_per_cm3": 4.96, "volume_Å3_per_atom": 38.28, "magnetic_order": "antiferromagnetic", "kind_of_order_is_decided_in_this_method": false, "net_moment_μB_per_formula_unit": 0.0, "formation_energy_with_spin_orbit_eV_per_atom": -1.593, "band_gap_with_spin_orbit_eV": 0.85, "dimensions_of_bonding": 3, "is_polar": false, "nearest_neighbours_Å": {"Sc–Te": 3.02, "Ce–Te": 3.19, "Rb–Te": 3.59}, "neighbours": {"Rb1": "6 Te at 3.76 Å [RbTe₆ octahedron, angles 80 to 100°]", "Rb2": "6 Te (2 at 3.59 and 4 at 3.60 Å) [RbTe₆ octahedron, angles 74 to 106°]", "Ce": "6 Te (2 at 3.19 and 4 at 3.20 Å) [CeTe₆ octahedron, angles 82 to 98°]", "Sc": "6 Te at 3.02 Å [ScTe₆ octahedron]", "Te1": "3 Ce at 3.19 Å and 3 Rb at 3.59 Å", "Te2": "1 Sc at 3.02 Å, 2 Ce at 3.20 Å and 3 Rb (2 at 3.60 and 1 at 3.76 Å)"}, "lowest_mixture_of_other_formulas": [{"formula": "RbCeTe2", "space_group": "R-3m", "share_of_atoms": 0.75, "formation_energy_eV_per_atom": -1.664, "structure_is_from": "the Materials Project"}, {"formula": "RbScTe2", "space_group": "R-3m", "share_of_atoms": 0.25, "formation_energy_eV_per_atom": -1.474, "structure_is_by_analogy": true}], "energy_above_that_mixture_meV_per_atom": 16}, "structure": {"cell": {"a": 9.167, "c": 25.25}, "sites": [["Rb", "3a", 0, 0, 0], ["Rb", "9e", 0.5, 0, 0], ["Ce", "9d", 0.5, 0, 0.5], ["Sc", "3b", 0, 0, 0.5], ["Te", "6c", 0, 0, 0.237], ["Te", "18h", 0.1575, 0.8425, 0.5669]], "relaxed_in": "r²SCAN+rVV10", "before_relaxation": {"source": "a calculated one from the Alexandria database", "space_group": "R-3m", "cell": {"a": 9.221, "c": 25.609}, "sites": [["Rb", "3a", 0, 0, 0], ["Rb", "9e", 0.5, 0, 0], ["Ce", "9d", 0.5, 0, 0.5], ["Sc", "3b", 0, 0, 0.5], ["Te", "6c", 0, 0, 0.2356], ["Te", "18h", 0.1579, 0.8421, 0.5658]]}}, "notes_on_the_results": {"notes": ["Through its 6 Te, Ce shares edges with 4 Ce and 2 Sc. Through its 6 Te, Sc shares edges with 6 Ce. That count leaves out Rb.", "The magnetic order is undecided, since the lowest states are too close to rank with confidence.", "Whether the band gap is direct is left open, since the calculated cell, of 32 atoms, is nearly 8 copies of a smaller one, whose bands it folds together.", "Beside the open 4f shell of trivalent Ce, the gap in r²SCAN+rVV10 usually opens at the 4f levels, and one of this size was typically a third of HSE06's in our tests."], "on_the_method": {"known_error": "On compounds with a large volume per atom in our tests, it missed measured formation enthalpies by 0.06 eV per atom and volumes by 1.7% on average. Its competing phases and elements may have used any of our builds. Put on one zero, their energies agreed within 0.13 meV per atom in nine of ten, but about one magnetic run in fifty ended in another state."}}, "run_times": {"relaxation_and_ground_state": ["The learned potential PET-MAD, first guess at the structure, which DFT may not use (16 atoms): 8 s on 4 vCPUs (Intel Xeon).", "r²SCAN+rVV10 single point (16 atoms, 16 k-points, spin-polarised): 13 min on 4 vCPUs (Intel Xeon).", "r²SCAN+rVV10 single point, 6 runs (spin-polarised): from 1.7 min (16 atoms, 50 k-points, light settings) to 12 min (32 atoms, 32 k-points, light settings) on 16 vCPUs (Intel Xeon), summing to 39 min.", "r²SCAN+rVV10 single point (32 atoms, 36 k-points, spin-polarised): 49 min on 32 vCPUs (Intel Xeon).", "r²SCAN+rVV10 relaxation, with its SCF unconverged, 2 runs (16 atoms, spin-polarised): 2.8 min (50 k-points) and 3.1 min (4×4×4 k-mesh) on 16 vCPUs (Intel Xeon).", "r²SCAN+rVV10 relaxation, 3 runs (spin-polarised): from 14 min (16 atoms, 4×4×4 k-mesh, 2 steps) to 21 min (32 atoms, 36 k-points, 2 steps) on 16 vCPUs (Intel Xeon), summing to 54 min.", "r²SCAN+rVV10 relaxation (32 atoms, 36 k-points, spin-polarised, 2 steps): 58 min on 32 vCPUs (Intel Xeon).", "r²SCAN+rVV10 single point (16 atoms, 50 k-points, light settings): 21 s on 4 vCPUs (Intel Xeon).", "r²SCAN+rVV10 single point with band energies, 3 runs (32 atoms, spin-polarised): from 13 min (12 k-points, bands at 11 k-points) to 33 min (36 k-points, bands at 56 k-points) on 16 vCPUs (Intel Xeon), summing to 67 min.", "r²SCAN+rVV10+SOC single point with band energies, with its SCF unconverged (32 atoms, 12 k-points, bands at 11 k-points): 2.2 h on 16 vCPUs (Intel Xeon).", "r²SCAN+rVV10+SOC single point with band energies (32 atoms, 12 k-points, bands at 11 k-points): 2.5 h on 16 vCPUs (Intel Xeon).", "Together these used 177 vCPU-hours."]}}